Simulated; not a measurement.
{"material": "amorphous Hf₀.₆La₀.₄O₁.₈ on Ge", "family": "amorphous insulators on silicon, germanium and other cubic channels", "design": {"channel": "Ge", "host": "Hf", "guest": "La", "share": 0.4, "nitrogen": 0}, "what": "one periodic stack of amorphous Hf₀.₆La₀.₄O₁.₈ and Ge(001), with two interfaces", "formula": "Hf24La16Ge88O88", "method": "A stack is periodic, with two abrupt interfaces on Ge(001), and has no native oxide, interlayer, hydrogen or fixed charge. The insulator has just enough extra anions to take the electrons of the faces' cut bonds. The insulator was melted and quenched between the faces by the learned potential PET-MAD, with every mass set to 25 u, under restraints that keep the channel whole, its back bonds free of anions, the anions apart and the film unpolarised. Then r²SCAN relaxed it for up to about eight steps at one k-point, with the channel's inner planes held, and lined up the two sides by the potentials at their atoms. The insulator's edges are medians over 6 cells of the glass alone, which PET-MAD quenched and r²SCAN relaxed. They are from PBE0 with 1/ε∞ of exact exchange, in one snapshot of PET-MAD's zero-point and 300 K vibrations. The channel's edges are HSE06's at r²SCAN's lattice, with the valence edge raised as spin–orbit coupling raises r²SCAN's. The code is our DFT code, but for the channel's lattice and spin–orbit shift and the glass's ε∞, which are VASP's.", "check_against_measurements": {"summary": "This method failed its check, against internal photoemission from one group on 12 channels and photoemission from seven groups on silicon. Between channels, a change in the insulator's conduction edge over the channel's valence edge was 0.68 eV off (root mean square), where 0.5 was allowed and predicting no change gives 0.70. A change of insulator was 0.69 eV off for electrons, against 0.64, and 0.87 for holes, against 0.92. Without silica, both were about twice as far off as predicting no change. Against internal photoemission, the conduction edges of insulators other than silica lay 0.5 eV too low on silicon, on average, and 0.5 eV too high on germanium. Barriers for holes were 0.7 eV too high on average, and Al₂O₃'s and HfO₂'s on silicon 0.9 to 2.3 eV too high. Nine of the alloy channels weren't compared, SiGe among them. The channel's gap, which the barrier for electrons subtracts, is unchecked, as are the density, the permittivity and the bonds.", "properties": {}}, "caveats": ["The potential feels no long-range field, and it sets where the ions near the interface end up, and so the interface's dipole. Melting eight pairs again in r²SCAN moved their mean barriers by up to 0.7 eV, and the standard errors leave that out.", "A stack has a gap if r²SCAN gives it over 0.3 eV at its one k-point. The others are averaged in, and the mean is unsound if they are the majority.", "By our own rule, a cell is partly crystallised if its cations' strongest Bragg peak is over half a perfect crystal's. Glassy ones have 0.15 to 0.4 of it, and some lie between.", "The hybrid's gaps of these glasses can miss those of real films by about 2 eV either way. Silica's is 9.9 eV against a measured 8.9 (Afanas'ev and Stesmans, 2000)."], "against_photoemission": "This very pair wasn't compared. In the check's Hf₂La₂O₇ on Ge, the insulator's conduction edge over the channel's valence edge is 0.71 eV above one group's measured value, and the barrier for holes is 0.65 eV below what follows from that group's gap of the insulator. This design may miss by another amount.", "this_stack": {"electron_barrier_ev": 2.974, "hole_barrier_ev": 2.243, "r2scan_gap_at_one_k_point_ev": 0.096}, "mean_of_all_stacks": {"electron_barrier_ev": 2.794, "hole_barrier_ev": 2.423, "percent_with_a_gap": 70.0}, "partly_crystallised": false, "strongest_bragg_peak_of_the_cations": 0.277, "mean_atom_of_the_channel_faces": {"bonds_to_insulator_anions": 1.938, "bonds_to_insulator_cations": 0.0, "bonds_along_the_face": 0.125, "share_with_under_four_bonds": 0.0}, "largest_force_left_ev_angstrom": 0.077, "quench_ps": 13.8, "structure_from_learned_potential": {"lattice_angstrom": [[11.361, 0.0, 0.0], [0.0, 11.361, 0.0], [0.0, 0.0, 30.71]], "sites_fractional": [["Ge", 0.022, 0.0067, 0.4661], ["Ge", 0.2295, 0.219, 0.4686], ["Ge", 0.9773, 0.4714, 0.4692], ["Ge", 0.2709, 0.7611, 0.4526], ["Ge", 0.4822, 0.9707, 0.4604], ["Ge", 0.7655, 0.2567, 0.4636], ["Ge", 0.5132, 0.4965, 0.4597], ["Ge", 0.7252, 0.7369, 0.4611], ["Ge", 0.123, 0.3649, 0.4216], ["Ge", 0.3715, 0.1209, 0.419], ["Ge", 0.1262, 0.878, 0.4145], ["Ge", 0.3783, 0.6139, 0.4128], ["Ge", 0.6304, 0.364, 0.4151], ["Ge", 0.8831, 0.12, 0.419], ["Ge", 0.6239, 0.8744, 0.4127], ["Ge", 0.8784, 0.621, 0.4211], ["Ge", 0.9995, 0.249, 0.3714], ["Ge", 0.2507, 0.0021, 0.3695], ["Ge", 0.9981, 0.7482, 0.3721], ["Ge", 0.2431, 0.4925, 0.3717], ["Ge", 0.4967, 0.2451, 0.3715], ["Ge", 0.7533, 0.0029, 0.371], ["Ge", 0.4996, 0.746, 0.3683], ["Ge", 0.7516, 0.5008, 0.3714], ["Ge", 0.125, 0.125, 0.3237], ["Ge", 0.375, 0.375, 0.3237], ["Ge", 0.125, 0.625, 0.3237], ["Ge", 0.375, 0.875, 0.3237], ["Ge", 0.625, 0.125, 0.3237], ["Ge", 0.875, 0.375, 0.3237], ["Ge", 0.625, 0.625, 0.3237], ["Ge", 0.875, 0.875, 0.3237], ["Ge", 0.0, 0.0, 0.2775], ["Ge", 0.25, 0.25, 0.2775], ["Ge", 0.0, 0.5, 0.2775], ["Ge", 0.25, 0.75, 0.2775], ["Ge", 0.5, 0.0, 0.2775], ["Ge", 0.75, 0.25, 0.2775], ["Ge", 0.5, 0.5, 0.2775], ["Ge", 0.75, 0.75, 0.2775], ["Ge", 0.125, 0.375, 0.2312], ["Ge", 0.375, 0.125, 0.2312], ["Ge", 0.125, 0.875, 0.2312], ["Ge", 0.375, 0.625, 0.2312], ["Ge", 0.625, 0.375, 0.2312], ["Ge", 0.875, 0.125, 0.2312], ["Ge", 0.625, 0.875, 0.2312], ["Ge", 0.875, 0.625, 0.2312], ["Ge", 0.0, 0.25, 0.185], ["Ge", 0.25, 0.0, 0.185], ["Ge", 0.0, 0.75, 0.185], ["Ge", 0.25, 0.5, 0.185], ["Ge", 0.5, 0.25, 0.185], ["Ge", 0.75, 0.0, 0.185], ["Ge", 0.5, 0.75, 0.185], ["Ge", 0.75, 0.5, 0.185], ["Ge", 0.125, 0.125, 0.1387], ["Ge", 0.375, 0.375, 0.1387], ["Ge", 0.125, 0.625, 0.1387], ["Ge", 0.375, 0.875, 0.1387], ["Ge", 0.625, 0.125, 0.1387], ["Ge", 0.875, 0.375, 0.1387], ["Ge", 0.625, 0.625, 0.1387], ["Ge", 0.875, 0.875, 0.1387], ["Ge", 0.9978, 0.0031, 0.0915], ["Ge", 0.2473, 0.2558, 0.0938], ["Ge", 0.0031, 0.4982, 0.092], ["Ge", 0.2529, 0.7538, 0.0907], ["Ge", 0.4971, 0.0032, 0.0922], ["Ge", 0.7545, 0.2469, 0.0904], ["Ge", 0.5095, 0.4924, 0.0914], ["Ge", 0.7467, 0.7534, 0.0918], ["Ge", 0.1303, 0.3769, 0.0439], ["Ge", 0.3643, 0.1277, 0.0489], ["Ge", 0.1271, 0.887, 0.0448], ["Ge", 0.3914, 0.6275, 0.049], ["Ge", 0.6308, 0.3647, 0.0429], ["Ge", 0.8844, 0.1315, 0.0411], ["Ge", 0.6246, 0.884, 0.0458], ["Ge", 0.8778, 0.6269, 0.0496], ["Ge", 0.0552, 0.2161, 0.9979], ["Ge", 0.211, 0.0501, 0.9991], ["Ge", 0.0064, 0.747, 0.0035], ["Ge", 0.2445, 0.5321, 0.004], ["Ge", 0.4883, 0.2393, 0.0001], ["Ge", 0.7721, 0.9818, 0.9983], ["Ge", 0.4814, 0.7769, 0.0001], ["Ge", 0.7679, 0.4963, 0.0026], ["La", 0.2518, 0.3165, 0.5877], ["O", 0.0035, 0.5059, 0.5242], ["La", 0.13, 0.1159, 0.8834], ["O", 0.4224, 0.6858, 0.5475], ["O", 0.1947, 0.6755, 0.4914], ["O", 0.7897, 0.2776, 0.8943], ["O", 0.0091, 0.5151, 0.8006], ["O", 0.2101, 0.6511, 0.8503], ["O", 0.02, 0.7528, 0.946], ["O", 0.694, 0.8788, 0.7683], ["O", 0.578, 0.5198, 0.6641], ["O", 0.3778, 0.8588, 0.4774], ["Hf", 0.2744, 0.0831, 0.6591], ["O", 0.2964, 0.5521, 0.9493], ["O", 0.6071, 0.7324, 0.5961], ["La", 0.4572, 0.9748, 0.9183], ["La", 0.6057, 0.3125, 0.5668], ["Hf", 0.8823, 0.5919, 0.8453], ["O", 0.6695, 0.0503, 0.7047], ["Hf", 0.156, 0.4868, 0.8408], ["O", 0.4037, 0.0675, 0.6147], ["O", 0.2193, 0.9142, 0.6494], ["O", 0.0858, 0.3777, 0.6368], ["O", 0.419, 0.0482, 0.7028], ["O", 0.8548, 0.3745, 0.4871], ["Hf", 0.8662, 0.4596, 0.5644], ["O", 0.1219, 0.0383, 0.8078], ["Hf", 0.5757, 0.6981, 0.6576], ["O", 0.0318, 0.3146, 0.8534], ["O", 0.2435, 0.0386, 0.943], ["O", 0.3871, 0.2695, 0.7918], ["O", 0.4438, 0.3753, 0.6032], ["Hf", 0.9313, 0.375, 0.9117], ["Hf", 0.2429, 0.6801, 0.5526], ["O", 0.3522, 0.0973, 0.8554], ["O", 0.9848, 0.8489, 0.6596], ["Hf", 0.9395, 0.3429, 0.794], ["O", 0.8937, 0.0348, 0.5968], ["O", 0.5374, 0.087, 0.7808], ["O", 0.5422, 0.493, 0.8139], ["Hf", 0.5569, 0.0629, 0.6528], ["O", 0.524, 0.1244, 0.9663], ["O", 0.5671, 0.8729, 0.6785], ["O", 0.8153, 0.7421, 0.8929], ["Hf", 0.7508, 0.8199, 0.8261], ["O", 0.8777, 0.1704, 0.7932], ["O", 0.8386, 0.3773, 0.7385], ["La", 0.4464, 0.8987, 0.5688], ["O", 0.0836, 0.8906, 0.8837], ["O", 0.3973, 0.7023, 0.6624], ["O", 0.1404, 0.1303, 0.6174], ["Hf", 0.3129, 0.6454, 0.712], ["O", 0.9144, 0.5444, 0.615], ["Hf", 0.4024, 0.4321, 0.916], ["O", 0.9557, 0.9436, 0.5116], ["O", 0.1432, 0.6509, 0.0027], ["La", 0.2213, 0.7499, 0.9259], ["O", 0.9874, 0.9102, 0.7477], ["La", 0.9421, 0.1958, 0.6356], ["La", 0.1662, 0.3794, 0.7089], ["Hf", 0.771, 0.1, 0.8922], ["O", 0.3557, 0.8513, 0.9809], ["O", 0.1526, 0.582, 0.6848], ["O", 0.7004, 0.5063, 0.5596], ["O", 0.5575, 0.3692, 0.7314], ["La", 0.072, 0.9206, 0.5887], ["O", 0.5556, 0.7822, 0.949], ["Hf", 0.4229, 0.4324, 0.7717], ["O", 0.8213, 0.3056, 0.5864], ["O", 0.2744, 0.3976, 0.8761], ["O", 0.0747, 0.2596, 0.7585], ["O", 0.0977, 0.7121, 0.5905], ["Hf", 0.5412, 0.9421, 0.7429], ["O", 0.2039, 0.77, 0.7388], ["Hf", 0.6509, 0.4144, 0.858], ["O", 0.7396, 0.6472, 0.8066], ["La", 0.4362, 0.7134, 0.8282], ["O", 0.722, 0.6963, 0.6967], ["O", 0.4045, 0.3478, 0.9725], ["O", 0.6113, 0.6243, 0.4711], ["O", 0.5915, 0.2374, 0.6503], ["O", 0.9424, 0.0633, 0.9159], ["O", 0.5176, 0.3159, 0.8859], ["Hf", 0.5035, 0.1845, 0.8382], ["O", 0.0089, 0.5247, 0.8875], ["Hf", 0.9262, 0.8824, 0.913], ["O", 0.2891, 0.2754, 0.5156], ["O", 0.9055, 0.1079, 0.7029], ["Hf", 0.0855, 0.5624, 0.6255], ["O", 0.442, 0.6258, 0.7554], ["O", 0.704, 0.1928, 0.5104], ["O", 0.646, 0.2755, 0.8165], ["Hf", 0.5899, 0.6355, 0.541], ["O", 0.8266, 0.9581, 0.8572], ["O", 0.6319, 0.0054, 0.5993], ["La", 0.8108, 0.8886, 0.6972], ["O", 0.3546, 0.463, 0.7061], ["O", 0.8081, 0.4336, 0.8232], ["Hf", 0.659, 0.6678, 0.9155], ["Hf", 0.4799, 0.3744, 0.6679], ["O", 0.527, 0.5526, 0.8963], ["O", 0.3104, 0.2626, 0.6684], ["Hf", 0.1153, 0.8788, 0.6998], ["La", 0.1094, 0.8205, 0.8124], ["O", 0.4105, 0.8792, 0.7782], ["O", 0.2484, 0.4754, 0.7831], ["O", 0.9291, 0.7553, 0.8216], ["O", 0.2221, 0.5224, 0.5853], ["O", 0.5084, 0.4669, 0.5159], ["La", 0.3102, 0.0783, 0.7771], ["O", 0.1626, 0.0525, 0.7159], ["O", 0.5428, 0.9978, 0.5119], ["O", 0.873, 0.422, 0.9709], ["O", 0.1234, 0.1129, 0.4884], ["O", 0.2551, 0.8567, 0.5585], ["La", 0.7041, 0.5354, 0.7431], ["La", 0.703, 0.2127, 0.747], ["O", 0.6044, 0.0722, 0.872], ["O", 0.7094, 0.7721, 0.5178], ["O", 0.8825, 0.8787, 0.9825], ["O", 0.0501, 0.2697, 0.9428], ["O", 0.6054, 0.7859, 0.8616], ["La", 0.7605, 0.9963, 0.5419], ["Hf", 0.0038, 0.0918, 0.7575], ["O", 0.7246, 0.006, 0.9442], ["O", 0.7634, 0.5224, 0.8936], ["O", 0.3526, 0.8326, 0.8792], ["O", 0.6834, 0.6011, 0.9751]]}, "structure_after_r2scan": {"lattice_angstrom": [[11.361, 0.0, 0.0], [0.0, 11.361, 0.0], [0.0, 0.0, 30.71]], "sites_fractional": [["Ge", 0.0165, 0.007, 0.4651], ["Ge", 0.227, 0.2186, 0.4682], ["Ge", 0.9738, 0.4709, 0.4693], ["Ge", 0.2658, 0.7599, 0.4532], ["Ge", 0.4778, 0.969, 0.4608], ["Ge", 0.7613, 0.2568, 0.4634], ["Ge", 0.5109, 0.4974, 0.4596], ["Ge", 0.7203, 0.7353, 0.4619], ["Ge", 0.1214, 0.3665, 0.4217], ["Ge", 0.37, 0.1207, 0.4189], ["Ge", 0.1227, 0.8768, 0.4143], ["Ge", 0.3756, 0.6142, 0.4132], ["Ge", 0.6268, 0.3645, 0.4146], ["Ge", 0.8789, 0.1213, 0.418], ["Ge", 0.6222, 0.8745, 0.4131], ["Ge", 0.8756, 0.6219, 0.4217], ["Ge", 0.9993, 0.2492, 0.3715], ["Ge", 0.2493, 0.0007, 0.3699], ["Ge", 0.9963, 0.7468, 0.3718], ["Ge", 0.2424, 0.4926, 0.3714], ["Ge", 0.4951, 0.2441, 0.371], ["Ge", 0.7514, 0.0016, 0.3706], ["Ge", 0.4988, 0.7451, 0.3691], ["Ge", 0.7505, 0.5006, 0.3719], ["Ge", 0.125, 0.125, 0.3237], ["Ge", 0.375, 0.375, 0.3237], ["Ge", 0.125, 0.625, 0.3237], ["Ge", 0.375, 0.875, 0.3237], ["Ge", 0.625, 0.125, 0.3237], ["Ge", 0.875, 0.375, 0.3237], ["Ge", 0.625, 0.625, 0.3237], ["Ge", 0.875, 0.875, 0.3237], ["Ge", 0.0, 0.0, 0.2775], ["Ge", 0.25, 0.25, 0.2775], ["Ge", 0.0, 0.5, 0.2775], ["Ge", 0.25, 0.75, 0.2775], ["Ge", 0.5, 0.0, 0.2775], ["Ge", 0.75, 0.25, 0.2775], ["Ge", 0.5, 0.5, 0.2775], ["Ge", 0.75, 0.75, 0.2775], ["Ge", 0.125, 0.375, 0.2312], ["Ge", 0.375, 0.125, 0.2312], ["Ge", 0.125, 0.875, 0.2312], ["Ge", 0.375, 0.625, 0.2312], ["Ge", 0.625, 0.375, 0.2312], ["Ge", 0.875, 0.125, 0.2312], ["Ge", 0.625, 0.875, 0.2312], ["Ge", 0.875, 0.625, 0.2312], ["Ge", 0.0, 0.25, 0.185], ["Ge", 0.25, 0.0, 0.185], ["Ge", 0.0, 0.75, 0.185], ["Ge", 0.25, 0.5, 0.185], ["Ge", 0.5, 0.25, 0.185], ["Ge", 0.75, 0.0, 0.185], ["Ge", 0.5, 0.75, 0.185], ["Ge", 0.75, 0.5, 0.185], ["Ge", 0.125, 0.125, 0.1387], ["Ge", 0.375, 0.375, 0.1387], ["Ge", 0.125, 0.625, 0.1387], ["Ge", 0.375, 0.875, 0.1387], ["Ge", 0.625, 0.125, 0.1387], ["Ge", 0.875, 0.375, 0.1387], ["Ge", 0.625, 0.625, 0.1387], ["Ge", 0.875, 0.875, 0.1387], ["Ge", 0.9976, 0.0025, 0.0922], ["Ge", 0.2447, 0.2582, 0.0946], ["Ge", 0.0001, 0.5019, 0.0919], ["Ge", 0.2507, 0.7542, 0.0906], ["Ge", 0.4968, 0.0044, 0.093], ["Ge", 0.7526, 0.2472, 0.0912], ["Ge", 0.5075, 0.4938, 0.0919], ["Ge", 0.7455, 0.7538, 0.0926], ["Ge", 0.1262, 0.3786, 0.0439], ["Ge", 0.3619, 0.1283, 0.0504], ["Ge", 0.1229, 0.8844, 0.0439], ["Ge", 0.3879, 0.6266, 0.0482], ["Ge", 0.6268, 0.3644, 0.0437], ["Ge", 0.8821, 0.1295, 0.0423], ["Ge", 0.6243, 0.884, 0.0462], ["Ge", 0.8731, 0.629, 0.048], ["Ge", 0.0523, 0.2134, 0.0007], ["Ge", 0.2083, 0.0506, 0.0016], ["Ge", 0.9957, 0.7524, 0.0007], ["Ge", 0.2368, 0.5358, 0.0043], ["Ge", 0.4804, 0.2444, 0.0018], ["Ge", 0.7732, 0.9806, 0.9989], ["Ge", 0.4794, 0.7789, 0.0015], ["Ge", 0.7605, 0.4953, 0.0034], ["La", 0.2446, 0.3119, 0.5891], ["O", 0.9993, 0.5036, 0.5241], ["La", 0.1305, 0.1179, 0.8851], ["O", 0.4154, 0.6821, 0.5459], ["O", 0.1892, 0.6729, 0.4912], ["O", 0.7838, 0.2786, 0.8953], ["O", 0.0064, 0.5166, 0.8039], ["O", 0.2094, 0.6499, 0.853], ["O", 0.0142, 0.7482, 0.9432], ["O", 0.6788, 0.8772, 0.7706], ["O", 0.5673, 0.5176, 0.6616], ["O", 0.371, 0.8596, 0.4766], ["Hf", 0.2662, 0.0789, 0.6605], ["O", 0.2873, 0.5528, 0.9494], ["O", 0.5972, 0.7307, 0.5965], ["La", 0.4515, 0.9782, 0.92], ["La", 0.6001, 0.3055, 0.5693], ["Hf", 0.8804, 0.5954, 0.8502], ["O", 0.6606, 0.0471, 0.7055], ["Hf", 0.1533, 0.4864, 0.8426], ["O", 0.3949, 0.0615, 0.6155], ["O", 0.2095, 0.9108, 0.6513], ["O", 0.0773, 0.3736, 0.6368], ["O", 0.4102, 0.0487, 0.7034], ["O", 0.8512, 0.3741, 0.4858], ["Hf", 0.8587, 0.4564, 0.564], ["O", 0.1166, 0.0405, 0.8088], ["Hf", 0.5671, 0.6956, 0.6584], ["O", 0.0234, 0.3118, 0.8554], ["O", 0.2425, 0.0421, 0.9459], ["O", 0.3855, 0.274, 0.7932], ["O", 0.4372, 0.3689, 0.6033], ["Hf", 0.9287, 0.3704, 0.9135], ["Hf", 0.2362, 0.6761, 0.5529], ["O", 0.3459, 0.1001, 0.8566], ["O", 0.9755, 0.8474, 0.6619], ["Hf", 0.9328, 0.3454, 0.7961], ["O", 0.8884, 0.0321, 0.5964], ["O", 0.5274, 0.0866, 0.7815], ["O", 0.5492, 0.4983, 0.812], ["Hf", 0.5489, 0.0603, 0.6538], ["O", 0.5084, 0.1333, 0.9659], ["O", 0.5566, 0.8713, 0.6789], ["O", 0.7971, 0.7411, 0.8948], ["Hf", 0.7403, 0.8196, 0.8283], ["O", 0.8714, 0.1728, 0.7945], ["O", 0.8372, 0.377, 0.7395], ["La", 0.4396, 0.8953, 0.5702], ["O", 0.0954, 0.9016, 0.8855], ["O", 0.388, 0.6996, 0.6621], ["O", 0.1335, 0.1266, 0.6178], ["Hf", 0.305, 0.6432, 0.712], ["O", 0.9075, 0.542, 0.6138], ["Hf", 0.3943, 0.4301, 0.9171], ["O", 0.9501, 0.9443, 0.5103], ["O", 0.1334, 0.6519, 0.004], ["La", 0.2195, 0.753, 0.9279], ["O", 0.979, 0.9087, 0.7509], ["La", 0.9363, 0.193, 0.6368], ["La", 0.1605, 0.376, 0.7097], ["Hf", 0.7647, 0.1008, 0.8948], ["O", 0.3522, 0.8517, 0.9831], ["O", 0.1457, 0.5769, 0.6848], ["O", 0.6932, 0.5021, 0.5594], ["O", 0.5543, 0.3684, 0.7311], ["La", 0.0663, 0.9152, 0.5912], ["O", 0.5533, 0.7867, 0.9505], ["Hf", 0.4229, 0.4348, 0.7721], ["O", 0.8162, 0.3026, 0.5865], ["O", 0.2642, 0.3901, 0.8789], ["O", 0.0704, 0.261, 0.7609], ["O", 0.0908, 0.7077, 0.5907], ["Hf", 0.528, 0.9412, 0.7443], ["O", 0.1941, 0.7654, 0.7391], ["Hf", 0.6465, 0.4124, 0.8586], ["O", 0.7689, 0.6609, 0.8017], ["La", 0.4217, 0.7114, 0.8286], ["O", 0.7135, 0.6946, 0.6969], ["O", 0.3984, 0.3569, 0.9759], ["O", 0.6071, 0.6244, 0.4708], ["O", 0.5848, 0.2345, 0.6505], ["O", 0.9345, 0.056, 0.9151], ["O", 0.5097, 0.3169, 0.8863], ["Hf", 0.4991, 0.1835, 0.8394], ["O", 0.005, 0.5209, 0.8906], ["Hf", 0.9297, 0.8762, 0.9055], ["O", 0.2856, 0.2686, 0.5161], ["O", 0.8977, 0.1083, 0.7047], ["Hf", 0.0787, 0.5575, 0.6257], ["O", 0.4373, 0.6282, 0.7543], ["O", 0.7003, 0.1912, 0.5095], ["O", 0.6425, 0.2736, 0.8174], ["Hf", 0.5841, 0.6331, 0.5418], ["O", 0.8128, 0.9599, 0.8576], ["O", 0.6237, 0.0088, 0.599], ["La", 0.7999, 0.8842, 0.7008], ["O", 0.3491, 0.4607, 0.7076], ["O", 0.8009, 0.4407, 0.8231], ["Hf", 0.6459, 0.6649, 0.9166], ["Hf", 0.4734, 0.3721, 0.6688], ["O", 0.5131, 0.5522, 0.8962], ["O", 0.3028, 0.2603, 0.6685], ["Hf", 0.1048, 0.8779, 0.7022], ["La", 0.1155, 0.8246, 0.8141], ["O", 0.3938, 0.883, 0.7789], ["O", 0.2492, 0.4788, 0.786], ["O", 0.9408, 0.7688, 0.8395], ["O", 0.2155, 0.5182, 0.5855], ["O", 0.5036, 0.4648, 0.5149], ["La", 0.3026, 0.0871, 0.7779], ["O", 0.1529, 0.0534, 0.7167], ["O", 0.5376, 0.9942, 0.5121], ["O", 0.8647, 0.4197, 0.9719], ["O", 0.1183, 0.1136, 0.4854], ["O", 0.2486, 0.8522, 0.5588], ["La", 0.705, 0.5349, 0.7458], ["La", 0.6993, 0.2105, 0.7475], ["O", 0.5979, 0.0713, 0.8737], ["O", 0.7061, 0.7692, 0.5183], ["O", 0.8756, 0.8749, 0.9789], ["O", 0.0437, 0.2639, 0.9454], ["O", 0.5952, 0.7734, 0.8594], ["La", 0.7562, 0.9951, 0.5431], ["Hf", 0.9971, 0.093, 0.7594], ["O", 0.7118, 0.0251, 0.9493], ["O", 0.7542, 0.5238, 0.8938], ["O", 0.3486, 0.8339, 0.8806], ["O", 0.6674, 0.5922, 0.9756]]}, "definitions": "The barrier for holes is the channel's valence edge less the insulator's, and that for electrons is the insulator's conduction edge less the channel's. By our own rule, the glass's valence edge passes over one filled level for every 20 anions, which in oxides usually puts it 0.2 to 0.7 eV under the highest, and with nitrogen can put it further. Its conduction edge passes over up to as many empty levels that are spread over fewer than ten atoms.", "run_times": ["r²SCAN and HSE06 on the channel's crystal in our DFT code (8 atoms): 44 s on 16 vCPUs (Intel Xeon).", "melt, quench and vibrations of the glass with PET-MAD, 6 runs (98 atoms): 1,473 to 1,861 s each on 4 vCPUs (AMD EPYC).", "r²SCAN relaxation of the glass in our DFT code, 6 runs (98 atoms): 194 to 507 s each on 16 vCPUs (AMD EPYC, Intel Xeon).", "levels of the glass in our DFT code, once with HSE06 and twice with dielectric-dependent PBE0, 6 runs (98 atoms): 481 to 1,260 s each on 16 vCPUs (AMD EPYC, Intel Xeon).", "melt and quench of the insulator on the channel with PET-MAD, 10 runs (216 atoms): 519 to 1,538 s each on 16 vCPUs (AMD EPYC, Intel Xeon).", "r²SCAN relaxation of the stack in our DFT code, 10 runs (216 atoms): 278 to 706 s each on 16 vCPUs (AMD EPYC, Intel Xeon)."]}